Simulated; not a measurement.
{"formula": "Cu2BeSnS4", "space_group": "I-42m", "property": "point defect", "of": {"defect": "S vacancy"}, "method": {"name": "r²SCAN supercell at one k-point, searched from several starting structures in PBEsol, corrected for its size, and set against HSE06's band edges", "program": "VASP 6.6.1, with our DFT code for the band edges and the permittivity, and pydefect 0.10.1 for the correction", "known_error": "Seven anion vacancies' levels were 0.6 eV from measured ones on average; formation energies were 0.5 eV off for Schottky and Frenkel pairs, nearly all in halides, and a like calculation of neutral oxygen vacancies was 0.8 eV off."}, "notes": ["The remaining notes are on the crystal's structure and ground state.", "r²SCAN puts Cu's and Ag's filled d levels too high, so such a compound's gap is typically 0.6 to 1.1 eV too narrow, and can close."], "caution": "Some of these results are doubtful; see the notes after them.", "structure": {"cell": {"a": 5.23, "c": 10.712}, "sites": [["Cu", "4d", 0, 0.5, 0.25], ["Be", "2a", 0, 0, 0], ["Sn", "2b", 0, 0, 0.5], ["S", "8i", 0.2243, 0.2243, 0.1255]], "relaxed_in": "r²SCAN", "starting_structure": "a calculated one, made by putting other elements into a structure from the Materials Project or the Crystallography Open Database and relaxing it with the learned potential PET-OMat"}, "values": {"host_band_gap_eV": 1.16, "stable_charges": [0], "transition_levels": [], "formation_energy_with_fermi_level_at_valence_band_top_eV": {"0": 1.1, "-1": 2.61, "-2": 4.07}, "formation_energy_with_fermi_level_in_mid_gap_eV": 1.1, "growth_for_these_energies": {"favours_the_defect": "most", "chemical_potentials_from_elements_at_0_K_eV": {"S": -0.84}, "in_equilibrium_with": ["the phases into which the crystal would decompose, in its place", "elemental Cu", "solid SnS from the Materials Project", "solid Cu₃SnS₄ from Alexandria"]}, "opposite_growth": {"chemical_potentials_from_elements_at_0_K_eV": {"S": -0.51}, "in_equilibrium_with": ["the phases into which the crystal would decompose, in its place", "solid SnS from the Materials Project", "solid Sn₂S₃ from the Materials Project"], "adds_to_formation_energy_eV": 0.33}}, "ground_state": {"method": "r²SCAN", "program": "our DFT code", "energy_above_hull_meV_per_atom": 26, "magnetic_order": "none"}, "notes_on_the_results": {"notes": ["Charges from +2 to −2 were calculated, in a supercell of 48 atoms whose images lie 9.9 Å apart. There, at one mean-value k-point, away from Γ, VASP relaxed twelve defect structures with PBEsol, and then, with r²SCAN, the best at each charge that the defect held. A relaxation stops, often at its first step in the second functional, once it is predicted to gain under 4 meV more in the first or 8 meV in the second, and that gain is counted. One that runs out of steps may have up to 50 meV left. The size correction (after Kumagai and Oba) uses a static permittivity of 9.6 to 10.8 by axis, from our DFT code's perturbation theory with r²SCAN. That functional gives this crystal a direct gap of only 0.34 eV, so the permittivity is a rough one, from a coarse k-mesh that avoids the points of high symmetry.", "Aligned by the mean electrostatic potential, HSE06's valence-band top lies 0.69 eV below r²SCAN's, and its conduction-band bottom 0.10 eV above r²SCAN's, whose gap is 0.36 eV with the supercell's settings. These values leave out spin–orbit coupling, which hardly changes the ground state's gap. Unless it is said below, a deep level stays put while those edges move, so its depth changes by that edge's shift.", "The defect is neutral at every Fermi level, with no level in the gap. No negative state was found to be stable in the gap (though the crossing (0/−1) lies only 0.36 eV inside the conduction band).", "At a charge of 0, its nearest Be (at first 2.13 Å away) moves about 0.55 Å outwards, its 2 nearest Cu (at first 2.29 Å away) move about 0.45 Å outwards, and its nearest Sn (at first 2.44 Å away) moves about 0.55 Å inwards.", "These energies put the crystal 26 meV per atom above its competing phases of other formulas, which is within the functional's error, so it is taken as level with them, which narrows the chemical potentials' range or fixes them.", "At a charge of −1, where it isn't stable, the last carriers may be the band's own, which only so small a cell holds near the defect."]}, "run_times": {"this_property": ["Our DFT code, HSE06 single point with band energies (8 atoms, 5×5×5 k-mesh, bands at 1 k-point): 39 s on 16 vCPUs (AMD EPYC).", "Our DFT code, r²SCAN single point with band energies (8 atoms, 147 k-points, bands at 4 k-points): 9 s on 4 vCPUs (AMD EPYC).", "Our DFT code, r²SCAN DFPT permittivity and Born charges with their ground state (8 atoms, 75 k-points): 4.8 min on 4 vCPUs (AMD EPYC).", "Our DFT code, r²SCAN DFPT Γ-point phonons with their ground state (8 atoms, 75 k-points): 15 min on 4 vCPUs (AMD EPYC).", "pydefect, finite-size charge corrections, 11 runs: 2 to 3 s each on 4 vCPUs (AMD EPYC), summing to 26 s.", "Its runs, timed or not, include those on the perfect crystal, and any on an element, but not those behind its hull of competing phases."]}}